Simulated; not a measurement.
{"formula": "Zr9Pt11", "space_group": "I4/m", "property": "Bader charges", "method": {"name": "r²SCAN, with Bader's analysis of the density", "program": "our DFT code", "known_error": "In our tests on over 100 crystals, our DFT code's and VASP's mean charges of an element differed by 0.01 e in the median, and by about 0.3 e at most, in perchlorates, where our DFT code's match a calculation with all the electrons."}, "notes": ["Sites are numbered by element in the order of the structure's list, and are given only where an element's atoms differ by 0.05 e or more.", "A Bader charge is not an oxidation state: in a salt it's usually smaller, and in an alloy it also counts how the atoms share the space.", "Our own script averages the atoms' charges, and gives any maximum of the density on a bond between two like atoms of a non-metal or metalloid to those atoms.", "Electrons between the atoms, as in an electride, count as an atom's unless the density has a maximum there.", "The values leave out spin–orbit coupling."], "values": {"mean_charges_e": {"Zr": 1.82, "Pt": -1.49}, "charges_of_unlike_sites_e": {"Pt1": -1.21, "Pt2": -1.4, "Pt3": -1.55}, "mean_basin_volumes_Å3": {"Zr": 12.9, "Pt": 23.2}}, "structure": {"cell": {"a": 10.432, "c": 6.812}, "sites": [["Zr", "2a", 0, 0, 0], ["Zr", "8h", 0.0951, 0.3076, 0], ["Zr", "8h", 0.2492, 0.5819, 0], ["Pt", "2b", 0, 0, 0.5], ["Pt", "4d", 0, 0.5, 0.25], ["Pt", "16i", 0.115, 0.7708, 0.2086]], "relaxed_in": "r²SCAN", "starting_structure": "a calculated one from the Materials Project"}, "ground_state": {"method": "r²SCAN", "program": "our DFT code", "energy_above_hull_meV_per_atom": 98, "magnetic_order": "none"}, "run_times": {"this_property": ["Our DFT code, r²SCAN single point with Bader charges (20 atoms, 256 k-points): 29 s on 16 vCPUs (AMD EPYC)."]}}